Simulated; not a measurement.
{"formula": "Mg2Al2Te2Se3", "space_group": "P-3m1", "property": "Seebeck coefficient against doping and temperature", "of": {"carriers": "holes"}, "method": {"name": "Boltzmann equation at a constant relaxation time, on r²SCAN's bands with spin–orbit coupling and without rVV10", "program": "The DFT code and BoltzTraP2 26.3.1", "known_error": "In our only tests with gaps over 1 eV in r²SCAN, on three oxides and TiCoSb, whose gaps reach 2.2 eV, it fell short of all 14 measured coefficients, typically by a third. Our checks add no k-points between the lines that a note describes, so a value can occasionally be off by several times what they show, above all where many bands cross near an edge, as in a supercell."}, "notes": ["Each mass is that of one parabolic band with as many holes and the same conductivity or Seebeck coefficient.", "While one sign of carrier conducts, the coefficient depends on how the relaxation time changes with energy, and not on its length. The second set of values has scattering in proportion to the density of states, which in doped crystals missed measurements by more, nearly always falling short, and sometimes had the wrong sign.", "Doping only moves the Fermi level in the static crystal's bands, which is crude at 10²¹ per cm³. Phonon drag and polarons are left out, and whether the crystal can be so doped or so heated isn't calculated.", "The remaining notes are on the crystal's structure and ground state.", "The gap in r²SCAN+rVV10 is typically 20 to 30% too narrow, by our tests.", "With spin–orbit coupling a gap in r²SCAN+rVV10 is usually too narrow, so it needn't be nearer the real one than the gap without."], "caution": "Some of these results are doubtful; see the notes after them.", "values": {"net_doping_per_cm3": [1e+18, 1e+19, 1e+20, 1e+21], "seebeck_coefficient_microvolt_per_K": {"300 K": [475, 280, 126, 69], "600 K": [622, 426, 247, 112], "900 K": [704, 506, 315, 147]}, "seebeck_coefficient_with_scattering_by_density_of_states_microvolt_per_K": {"300 K": [417, 221, 45, 47], "600 K": [523, 326, 145, 64], "900 K": [600, 403, 215, 82]}, "seebeck_coefficient_by_axis_microvolt_per_K": {"a": {"300 K": [475, 280, 125, 69], "600 K": [621, 425, 246, 112], "900 K": [703, 505, 314, 147]}, "c": {"300 K": [508, 327, 204, 56], "600 K": [665, 468, 279, 123], "900 K": [737, 539, 344, 175]}}, "conductivity_over_relaxation_time_1e18_per_ohm_m_s": {"300 K": [0.026, 0.25, 1.8, 14], "600 K": [0.017, 0.17, 1.5, 13], "900 K": [0.014, 0.14, 1.4, 12]}, "conductivity_over_relaxation_time_by_axis_1e18_per_ohm_m_s": {"a": {"300 K": [0.039, 0.37, 2.7, 20], "600 K": [0.025, 0.25, 2.3, 19], "900 K": [0.021, 0.21, 2.0, 18]}, "c": {"300 K": [0.00081, 0.0076, 0.076, 0.72], "600 K": [0.00079, 0.0079, 0.08, 0.77], "900 K": [0.00079, 0.0079, 0.079, 0.78]}}, "undoped_seebeck_coefficient_microvolt_per_K": {"900 K": -861}, "undoped_seebeck_coefficient_with_scattering_by_density_of_states_microvolt_per_K": {"900 K": -961}, "undoped_seebeck_coefficient_by_axis_microvolt_per_K": {"a": {"900 K": -852}, "c": {"900 K": -1074}}, "undoped_conductivity_over_relaxation_time_1e18_per_ohm_m_s": {"900 K": 2.3e-05}, "undoped_conductivity_over_relaxation_time_by_axis_1e18_per_ohm_m_s": {"a": {"900 K": 3.3e-05}, "c": {"900 K": 2.9e-06}}, "undoped_carriers_of_each_sign_per_cm3": {"900 K": 290000000000000.0}, "fermi_level_below_the_valence_band_top_eV": {"300 K": [-0.09, -0.02, 0.06, 0.21], "600 K": [-0.24, -0.12, 0.01, 0.2], "900 K": [-0.43, -0.25, -0.06, 0.17]}, "conductivity_mass_in_electron_masses": {"300 K": [1.1, 1.1, 1.6, 2.1], "600 K": [1.7, 1.7, 1.8, 2.1], "900 K": [2.0, 2.0, 2.0, 2.3]}, "seebeck_mass_in_electron_masses": {"300 K": [0.87, 0.87, 1.0, 2.4], "600 K": [1.4, 1.4, 1.5, 2.1], "900 K": [1.7, 1.7, 1.8, 2.0]}, "highest_power_factor_over_relaxation_time_1e10_W_per_m_K2_s": {"300 K": 6.5, "600 K": 17, "900 K": 27}, "doping_at_that_power_factor_per_cm3": {"300 K": 8e+20, "600 K": 8e+20, "900 K": 1e+21}, "seebeck_coefficient_at_that_power_factor_microvolt_per_K": {"300 K": 77, "600 K": 124, "900 K": 150}, "with_a_coefficient_of_at_least_100_microvolt_per_K": {"highest_power_factor_over_relaxation_time_1e10_W_per_m_K2_s": {"300 K": 5.2}, "doping_at_that_power_factor_per_cm3": {"300 K": 4e+20}, "seebeck_coefficient_at_that_power_factor_microvolt_per_K": {"300 K": 100}}, "gap_of_these_bands_eV": 2.08}, "structure": {"cell": {"a": 4.038, "c": 16.566}, "sites": [["Mg", "2d", "1/3", "2/3", 0.0943], ["Al", "2d", "1/3", "2/3", 0.6854], ["Te", "2d", "1/3", "2/3", 0.3907], ["Se", "1a", 0, 0, 0], ["Se", "2d", "1/3", "2/3", 0.8241]], "relaxed_in": "r²SCAN+rVV10", "starting_structure": "a calculated one, made by putting other elements into a structure from the Materials Project or the Crystallography Open Database and relaxing it with the learned potential PET-OMat"}, "ground_state": {"method": "r²SCAN+rVV10", "program": "dft", "energy_above_hull_meV_per_atom": 3, "magnetic_order": "none"}, "notes_on_the_results": {"notes": ["The bands have a gap of 2.08 eV, against a gap of 2.23 eV without spin–orbit coupling.", "The sums count the calculated bands' states within 1.2 eV of the band edges, with BoltzTraP2's limit on the Fermi function's argument (fd._FD_XMAX) set to 60. For the second set, our script finds the mean squared velocity at each energy in bins of 0.005 meV, on up to eight randomly shifted k-meshes.", "BoltzTraP2 interpolated the bands from 1,541 k-points that symmetry leaves distinct, and misses further points near the edges by about 1 meV. The crystal's lattice planes lie up to 16.6 Å apart, so each k-point near a band edge was put on a line of 16 across the zone, at right angles to those planes. As a check, the sums were repeated with lines of half as many, and with a Fourier series that is smoother from one line to the next, each time with other random shifts. That changes the given tables of Seebeck coefficients and conductivities by 2% or less, with a coefficient's size taken as at least 86 μV/K and at most 500.", "The undoped values hang on the gap, and the coefficient above all on the assumption that electrons and holes have the same relaxation time. At 900 K they hold only for a perfect crystal, since a real one's defects can outnumber so few carriers. At 300 and 600 K so few carriers cross the gap that they aren't given.", "The values without an axis are for grains of all orientations side by side. It can conduct under 5% as well along c as it does at best, so the coefficient there is of little use.", "The highest power factor is sought among the dopings of 10¹⁷ to 10²¹ per cm³ that give the coefficient the carriers' own sign, and leave the Fermi level within 0.5 eV of the gap. At 300 K its coefficient is under 100 μV/K in size, so the carriers' own conduction of heat would leave a poor thermoelectric."]}, "run_times": {"this_property": ["r²SCAN single point, 2 runs (9 atoms): 10 s (225 k-points) and 18 s (72 k-points) on 4 vCPUs (Intel Xeon).", "r²SCAN single point with band energies, 2 runs (9 atoms, 72 k-points): 10 s (bands at 11 k-points) and 12 s (bands at 60 k-points) on 4 vCPUs (Intel Xeon 6975P-C).", "r²SCAN+SOC single point with band energies, 3 runs (9 atoms, 72 k-points): from 13 s (bands at 27 k-points) to 27 s (bands at 146 k-points) on 16 vCPUs (AMD EPYC), summing to 67 s.", "r²SCAN+SOC single point with band energies, 6 runs (9 atoms, 72 k-points): from 56 s to 2.3 min (both of those: bands at 216 k-points) on 16 vCPUs (Intel Xeon), summing to 8.7 min.", "BoltzTraP2, band interpolation and Boltzmann transport, 3 runs (9 atoms, 14 bands): from 16 s (777 irreducible k-points) to 45 s (1,541 irreducible k-points) on 4 vCPUs (AMD EPYC), summing to 1.7 min.", "Together these used 2.8 vCPU-hours."]}}